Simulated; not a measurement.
{"material": "amorphous Ga₂O₃ on AlGaAs₂", "family": "amorphous insulators on silicon, germanium and other cubic channels", "design": {"channel": "AlGaAs2", "host": "Ga", "guest": null, "share": 0.2, "nitrogen": 0}, "what": "one periodic stack of amorphous Ga₂O₃ and AlGaAs₂(001), with two interfaces", "formula": "Al24Ga86As40O105", "method": "A stack is periodic, with two abrupt interfaces on AlGaAs₂(001), and has no native oxide, interlayer, hydrogen or fixed charge. Both of the channel's faces end in Al and Ga. The insulator has just enough extra anions to take the electrons of the faces' cut bonds. The channel is an unstrained, ordered cell of eight atoms, and not a random alloy. The insulator was melted and quenched between the faces by the learned potential PET-MAD, with every mass set to 25 u, under restraints that keep the channel whole, its back bonds free of anions, the anions apart and the film unpolarised. Then r²SCAN relaxed it for up to about eight steps at one k-point, with the channel's inner planes held, and lined up the two sides by the potentials at their atoms. The insulator's edges are medians over 6 cells of the glass alone, which PET-MAD quenched and r²SCAN relaxed. They are from PBE0 with 1/ε∞ of exact exchange, in one snapshot of PET-MAD's zero-point and 300 K vibrations. The channel's edges are HSE06's at r²SCAN's lattice, with the valence edge raised as spin–orbit coupling raises r²SCAN's. The code is our DFT code, but for the channel's lattice and spin–orbit shift and the glass's ε∞, which are VASP's.", "check_against_measurements": {"summary": "This method failed its check, against internal photoemission from one group on 12 channels and photoemission from seven groups on silicon. Between channels, a change in the insulator's conduction edge over the channel's valence edge was 0.68 eV off (root mean square), where 0.5 was allowed and predicting no change gives 0.70. A change of insulator was 0.69 eV off for electrons, against 0.64, and 0.87 for holes, against 0.92. Without silica, both were about twice as far off as predicting no change. Against internal photoemission, the conduction edges of insulators other than silica lay 0.5 eV too low on silicon, on average, and 0.5 eV too high on germanium. Barriers for holes were 0.7 eV too high on average, and Al₂O₃'s and HfO₂'s on silicon 0.9 to 2.3 eV too high. Nine of the alloy channels weren't compared, SiGe among them. The channel's gap, which the barrier for electrons subtracts, is unchecked, as are the density, the permittivity and the bonds.", "properties": {}}, "caveats": ["The potential feels no long-range field, and it sets where the ions near the interface end up, and so the interface's dipole. Melting eight pairs again in r²SCAN moved their mean barriers by up to 0.7 eV, and the standard errors leave that out.", "A stack has a gap if r²SCAN gives it over 0.3 eV at its one k-point. The others are averaged in, and the mean is unsound if they are the majority.", "By our own rule, a cell is partly crystallised if its cations' strongest Bragg peak is over half a perfect crystal's. Glassy ones have 0.15 to 0.4 of it, and some lie between.", "The hybrid's gaps of these glasses can miss those of real films by about 2 eV either way. Silica's is 9.9 eV against a measured 8.9 (Afanas'ev and Stesmans, 2000)."], "this_stack": {"electron_barrier_ev": -0.537, "hole_barrier_ev": 3.487, "r2scan_gap_at_one_k_point_ev": 1.121}, "mean_of_all_stacks": {"electron_barrier_ev": -0.785, "hole_barrier_ev": 3.735, "percent_with_a_gap": 80.0}, "partly_crystallised": false, "strongest_bragg_peak_of_the_cations": 0.19, "mean_atom_of_the_channel_faces": {"bonds_to_insulator_anions": 2.0, "bonds_to_insulator_cations": 0.375, "bonds_along_the_face": 0.0, "share_with_under_four_bonds": 0.062}, "largest_force_left_ev_angstrom": 0.047, "quench_ps": 14.7, "structure_from_learned_potential": {"lattice_angstrom": [[11.347, 0.0, 0.0], [0.0, 11.347, 0.0], [0.0, 0.0, 32.505]], "sites_fractional": [["Al", 0.9596, 0.9329, 0.4472], ["Ga", 0.2367, 0.234, 0.4222], ["Al", 0.0297, 0.5275, 0.4474], ["Ga", 0.2537, 0.7252, 0.4349], ["Al", 0.516, 0.0339, 0.4406], ["Ga", 0.745, 0.2178, 0.4364], ["Al", 0.551, 0.5059, 0.437], ["Ga", 0.7498, 0.7366, 0.4251], ["As", 0.1127, 0.3827, 0.3943], ["As", 0.3792, 0.1161, 0.3884], ["As", 0.1216, 0.8618, 0.3957], ["As", 0.3937, 0.6125, 0.395], ["As", 0.6386, 0.365, 0.3909], ["As", 0.8866, 0.1051, 0.396], ["As", 0.6215, 0.8836, 0.3933], ["As", 0.89, 0.6095, 0.3925], ["Al", 0.9935, 0.2459, 0.3505], ["Ga", 0.2418, 0.9901, 0.3497], ["Al", 0.0024, 0.7466, 0.3491], ["Ga", 0.2519, 0.5003, 0.3505], ["Al", 0.502, 0.2517, 0.3483], ["Ga", 0.7516, 0.0003, 0.3493], ["Al", 0.5011, 0.7523, 0.3501], ["Ga", 0.7535, 0.4963, 0.3487], ["As", 0.1246, 0.125, 0.3055], ["As", 0.3754, 0.375, 0.3055], ["As", 0.1246, 0.625, 0.3055], ["As", 0.3754, 0.875, 0.3055], ["As", 0.6246, 0.125, 0.3055], ["As", 0.8754, 0.375, 0.3055], ["As", 0.6246, 0.625, 0.3055], ["As", 0.8754, 0.875, 0.3055], ["Al", 0.0, 0.0, 0.2618], ["Ga", 0.25, 0.25, 0.2618], ["Al", 0.0, 0.5, 0.2618], ["Ga", 0.25, 0.75, 0.2618], ["Al", 0.5, 0.0, 0.2618], ["Ga", 0.75, 0.25, 0.2618], ["Al", 0.5, 0.5, 0.2618], ["Ga", 0.75, 0.75, 0.2618], ["As", 0.1246, 0.375, 0.2182], ["As", 0.3754, 0.125, 0.2182], ["As", 0.1246, 0.875, 0.2182], ["As", 0.3754, 0.625, 0.2182], ["As", 0.6246, 0.375, 0.2182], ["As", 0.8754, 0.125, 0.2182], ["As", 0.6246, 0.875, 0.2182], ["As", 0.8754, 0.625, 0.2182], ["Al", 0.0, 0.25, 0.1745], ["Ga", 0.25, 0.0, 0.1745], ["Al", 0.0, 0.75, 0.1745], ["Ga", 0.25, 0.5, 0.1745], ["Al", 0.5, 0.25, 0.1745], ["Ga", 0.75, 0.0, 0.1745], ["Al", 0.5, 0.75, 0.1745], ["Ga", 0.75, 0.5, 0.1745], ["As", 0.1246, 0.125, 0.1309], ["As", 0.3754, 0.375, 0.1309], ["As", 0.1246, 0.625, 0.1309], ["As", 0.3754, 0.875, 0.1309], ["As", 0.6246, 0.125, 0.1309], ["As", 0.8754, 0.375, 0.1309], ["As", 0.6246, 0.625, 0.1309], ["As", 0.8754, 0.875, 0.1309], ["Al", 0.9977, 0.0015, 0.085], ["Ga", 0.2521, 0.2523, 0.0869], ["Al", 0.9955, 0.5022, 0.0866], ["Ga", 0.2521, 0.7515, 0.0854], ["Al", 0.4973, 0.0018, 0.0854], ["Ga", 0.7544, 0.2498, 0.0865], ["Al", 0.4958, 0.5018, 0.0854], ["Ga", 0.7484, 0.7521, 0.0864], ["As", 0.1269, 0.3809, 0.0465], ["As", 0.3875, 0.1429, 0.0408], ["As", 0.1253, 0.8752, 0.0417], ["As", 0.3733, 0.6275, 0.0382], ["As", 0.6294, 0.3782, 0.0452], ["As", 0.8825, 0.1361, 0.0391], ["As", 0.6195, 0.8715, 0.0409], ["As", 0.8717, 0.6295, 0.0418], ["Al", 0.0277, 0.2647, 0.9945], ["Ga", 0.2326, 0.0357, 0.0067], ["Al", 0.0139, 0.7313, 0.9964], ["Ga", 0.2254, 0.5158, 0.9967], ["Al", 0.5319, 0.2625, 0.9924], ["Ga", 0.7275, 0.0253, 0.0036], ["Al", 0.5234, 0.7236, 0.9933], ["Ga", 0.7328, 0.5161, 0.9989], ["Ga", 0.7806, 0.8946, 0.5084], ["Ga", 0.0059, 0.7675, 0.5718], ["O", 0.0721, 0.7987, 0.6234], ["Ga", 0.1079, 0.9057, 0.7457], ["O", 0.8984, 0.47, 0.6648], ["O", 0.8843, 0.8803, 0.8737], ["Ga", 0.0296, 0.2879, 0.5776], ["Ga", 0.147, 0.0772, 0.5895], ["O", 0.2708, 0.0056, 0.9485], ["Ga", 0.2182, 0.5218, 0.7038], ["O", 0.6038, 0.603, 0.9747], ["O", 0.191, 0.9848, 0.8412], ["O", 0.2351, 0.8346, 0.771], ["O", 0.3091, 0.6926, 0.6994], ["O", 0.3414, 0.7946, 0.6316], ["O", 0.4756, 0.8983, 0.5647], ["O", 0.497, 0.5789, 0.8916], ["O", 0.7313, 0.54, 0.5398], ["Ga", 0.7868, 0.569, 0.7918], ["Ga", 0.6013, 0.9913, 0.5811], ["Ga", 0.4684, 0.9306, 0.7561], ["Ga", 0.99, 0.3859, 0.8174], ["Ga", 0.0231, 0.6405, 0.8517], ["Ga", 0.7049, 0.0301, 0.7821], ["Ga", 0.8415, 0.972, 0.5886], ["Ga", 0.5732, 0.3736, 0.7285], ["Ga", 0.5801, 0.2833, 0.4977], ["O", 0.7748, 0.6692, 0.7443], ["Ga", 0.1896, 0.8668, 0.511], ["Ga", 0.7042, 0.7431, 0.6377], ["O", 0.3093, 0.7872, 0.4854], ["O", 0.5456, 0.307, 0.7765], ["O", 0.5945, 0.7534, 0.6801], ["O", 0.6178, 0.1383, 0.9784], ["Ga", 0.7275, 0.4716, 0.6701], ["O", 0.1143, 0.7324, 0.532], ["O", 0.99, 0.9146, 0.7885], ["O", 0.4802, 0.6532, 0.52], ["Ga", 0.8094, 0.2269, 0.7209], ["Ga", 0.798, 0.2351, 0.546], ["O", 0.9593, 0.2153, 0.5286], ["O", 0.4887, 0.4462, 0.5744], ["Ga", 0.9794, 0.1057, 0.7841], ["O", 0.4208, 0.9317, 0.8103], ["O", 0.6394, 0.2939, 0.554], ["O", 0.5796, 0.0406, 0.7501], ["Ga", 0.0248, 0.3601, 0.6689], ["Ga", 0.9664, 0.8487, 0.6673], ["O", 0.315, 0.4521, 0.6643], ["Ga", 0.58, 0.4773, 0.9295], ["Ga", 0.2574, 0.4405, 0.6096], ["O", 0.0031, 0.5073, 0.5025], ["Ga", 0.2709, 0.0255, 0.6821], ["O", 0.0893, 0.607, 0.9809], ["Ga", 0.4798, 0.2679, 0.5782], ["O", 0.0443, 0.179, 0.6214], ["Ga", 0.6261, 0.2101, 0.6497], ["O", 0.7446, 0.4511, 0.9458], ["O", 0.5879, 0.5235, 0.7052], ["O", 0.9766, 0.5598, 0.8965], ["O", 0.9281, 0.3284, 0.8681], ["O", 0.6653, 0.0296, 0.8389], ["O", 0.9061, 0.9764, 0.6436], ["O", 0.9497, 0.23, 0.6912], ["O", 0.6495, 0.42, 0.875], ["O", 0.4108, 0.1627, 0.8435], ["O", 0.9545, 0.8194, 0.9609], ["Ga", 0.4996, 0.7388, 0.8938], ["O", 0.7514, 0.2836, 0.4885], ["O", 0.1131, 0.6121, 0.6694], ["Ga", 0.8979, 0.9266, 0.9286], ["Ga", 0.0621, 0.4847, 0.9361], ["O", 0.8626, 0.7269, 0.6527], ["Ga", 0.7931, 0.3721, 0.899], ["O", 0.2652, 0.2347, 0.7898], ["O", 0.1326, 0.1539, 0.982], ["O", 0.204, 0.1901, 0.4729], ["O", 0.1124, 0.7773, 0.8518], ["O", 0.2729, 0.4351, 0.5039], ["Ga", 0.2734, 0.8357, 0.8325], ["O", 0.0831, 0.9583, 0.4825], ["O", 0.7717, 0.2014, 0.9031], ["O", 0.9612, 0.0805, 0.8391], ["O", 0.4296, 0.2355, 0.5249], ["O", 0.4782, 0.8036, 0.9496], ["Ga", 0.6506, 0.459, 0.5852], ["O", 0.6953, 0.5811, 0.6244], ["O", 0.5423, 0.1303, 0.608], ["Ga", 0.4153, 0.2859, 0.8053], ["O", 0.6222, 0.5727, 0.7965], ["Ga", 0.4711, 0.8261, 0.51], ["O", 0.4004, 0.9411, 0.7024], ["Ga", 0.4368, 0.7887, 0.6811], ["O", 0.6457, 0.8008, 0.5068], ["O", 0.9659, 0.6084, 0.5835], ["O", 0.33, 0.6772, 0.8185], ["O", 0.1019, 0.075, 0.7466], ["O", 0.013, 0.9967, 0.5671], ["O", 0.1316, 0.3784, 0.7117], ["O", 0.8707, 0.0191, 0.4834], ["Ga", 0.1608, 0.2358, 0.744], ["Ga", 0.0294, 0.9217, 0.8446], ["O", 0.7338, 0.3646, 0.7169], ["O", 0.1761, 0.2209, 0.5583], ["O", 0.5097, 0.2732, 0.6862], ["O", 0.8113, 0.141, 0.5962], ["O", 0.8259, 0.1256, 0.764], ["O", 0.6558, 0.6154, 0.4518], ["Ga", 0.7387, 0.8737, 0.848], ["O", 0.2672, 0.183, 0.6983], ["Ga", 0.4066, 0.5066, 0.5296], ["Ga", 0.5024, 0.0281, 0.8465], ["Ga", 0.2665, 0.526, 0.8151], ["O", 0.6959, 0.8898, 0.6122], ["O", 0.6357, 0.7781, 0.8704], ["Ga", 0.881, 0.789, 0.7684], ["O", 0.3706, 0.838, 0.8819], ["O", 0.9957, 0.0604, 0.9197], ["O", 0.5194, 0.0294, 0.9046], ["O", 0.1541, 0.6128, 0.4598], ["Ga", 0.1536, 0.1106, 0.9274], ["O", 0.5033, 0.3529, 0.9519], ["O", 0.0352, 0.2634, 0.7832], ["Ga", 0.8934, 0.51, 0.5458], ["O", 0.4654, 0.9581, 0.4805], ["O", 0.0962, 0.4034, 0.6173], ["Ga", 0.9983, 0.0662, 0.5157], ["O", 0.3974, 0.4353, 0.8289], ["O", 0.2767, 0.5408, 0.7564], ["O", 0.108, 0.5057, 0.8261], ["O", 0.6724, 0.3595, 0.6313], ["Ga", 0.6593, 0.1004, 0.9242], ["O", 0.858, 0.4315, 0.792], ["O", 0.8571, 0.8138, 0.4598], ["O", 0.7548, 0.9818, 0.9471], ["O", 0.9799, 0.8145, 0.7222], ["O", 0.2367, 0.9585, 0.554], ["O", 0.8805, 0.3704, 0.5729], ["Ga", 0.9651, 0.6004, 0.6412], ["O", 0.2628, 0.5522, 0.5681], ["Ga", 0.3572, 0.2905, 0.6685], ["O", 0.2749, 0.0396, 0.6251], ["Ga", 0.6142, 0.6635, 0.7347], ["Ga", 0.8958, 0.1379, 0.6461], ["O", 0.4828, 0.7601, 0.7484], ["O", 0.9796, 0.3494, 0.9538], ["O", 0.717, 0.017, 0.5426], ["Ga", 0.6407, 0.6394, 0.5086], ["O", 0.8655, 0.8318, 0.555], ["O", 0.7444, 0.1396, 0.6773], ["Ga", 0.1982, 0.7566, 0.6598], ["Ga", 0.244, 0.1387, 0.8388], ["Ga", 0.9292, 0.1716, 0.8838], ["O", 0.3458, 0.293, 0.6111], ["O", 0.591, 0.1633, 0.454], ["Ga", 0.3996, 0.9337, 0.9273], ["Ga", 0.3265, 0.7014, 0.7594], ["O", 0.5179, 0.4349, 0.484], ["O", 0.1591, 0.9052, 0.6881], ["O", 0.2183, 0.4522, 0.9455], ["Ga", 0.1625, 0.5715, 0.5192], ["O", 0.17, 0.2025, 0.883], ["Ga", 0.2698, 0.2687, 0.5148], ["Ga", 0.548, 0.5062, 0.8413], ["O", 0.9016, 0.6776, 0.8128], ["O", 0.7546, 0.8744, 0.7903], ["Ga", 0.3399, 0.9154, 0.5943]]}, "structure_after_r2scan": {"lattice_angstrom": [[11.347, 0.0, 0.0], [0.0, 11.347, 0.0], [0.0, 0.0, 32.505]], "sites_fractional": [["Al", 0.9521, 0.9369, 0.4479], ["Ga", 0.2325, 0.2343, 0.4231], ["Al", 0.0269, 0.5319, 0.4487], ["Ga", 0.2503, 0.7278, 0.4353], ["Al", 0.5129, 0.0367, 0.4422], ["Ga", 0.7424, 0.2214, 0.4378], ["Al", 0.5467, 0.5077, 0.4373], ["Ga", 0.747, 0.7381, 0.426], ["As", 0.1114, 0.3849, 0.3956], ["As", 0.3766, 0.1175, 0.3898], ["As", 0.1182, 0.8636, 0.3967], ["As", 0.3909, 0.6149, 0.3957], ["As", 0.6372, 0.3661, 0.3917], ["As", 0.8833, 0.1074, 0.3972], ["As", 0.6192, 0.8851, 0.3948], ["As", 0.8873, 0.6114, 0.3936], ["Al", 0.9938, 0.2464, 0.3509], ["Ga", 0.2411, 0.9903, 0.3499], ["Al", 0.0015, 0.7466, 0.3492], ["Ga", 0.2515, 0.5003, 0.3505], ["Al", 0.5009, 0.251, 0.3486], ["Ga", 0.7505, 0.0001, 0.3496], ["Al", 0.5007, 0.7529, 0.3503], ["Ga", 0.753, 0.4965, 0.3487], ["As", 0.1246, 0.125, 0.3055], ["As", 0.3754, 0.375, 0.3055], ["As", 0.1246, 0.625, 0.3055], ["As", 0.3754, 0.875, 0.3055], ["As", 0.6246, 0.125, 0.3055], ["As", 0.8754, 0.375, 0.3055], ["As", 0.6246, 0.625, 0.3055], ["As", 0.8754, 0.875, 0.3055], ["Al", 0.0, 0.0, 0.2618], ["Ga", 0.25, 0.25, 0.2618], ["Al", 0.0, 0.5, 0.2618], ["Ga", 0.25, 0.75, 0.2618], ["Al", 0.5, 0.0, 0.2618], ["Ga", 0.75, 0.25, 0.2618], ["Al", 0.5, 0.5, 0.2618], ["Ga", 0.75, 0.75, 0.2618], ["As", 0.1246, 0.375, 0.2182], ["As", 0.3754, 0.125, 0.2182], ["As", 0.1246, 0.875, 0.2182], ["As", 0.3754, 0.625, 0.2182], ["As", 0.6246, 0.375, 0.2182], ["As", 0.8754, 0.125, 0.2182], ["As", 0.6246, 0.875, 0.2182], ["As", 0.8754, 0.625, 0.2182], ["Al", 0.0, 0.25, 0.1745], ["Ga", 0.25, 0.0, 0.1745], ["Al", 0.0, 0.75, 0.1745], ["Ga", 0.25, 0.5, 0.1745], ["Al", 0.5, 0.25, 0.1745], ["Ga", 0.75, 0.0, 0.1745], ["Al", 0.5, 0.75, 0.1745], ["Ga", 0.75, 0.5, 0.1745], ["As", 0.1246, 0.125, 0.1309], ["As", 0.3754, 0.375, 0.1309], ["As", 0.1246, 0.625, 0.1309], ["As", 0.3754, 0.875, 0.1309], ["As", 0.6246, 0.125, 0.1309], ["As", 0.8754, 0.375, 0.1309], ["As", 0.6246, 0.625, 0.1309], ["As", 0.8754, 0.875, 0.1309], ["Al", 0.9959, 0.0027, 0.0855], ["Ga", 0.2493, 0.2541, 0.0877], ["Al", 0.9934, 0.5044, 0.0866], ["Ga", 0.2504, 0.7526, 0.0862], ["Al", 0.4952, 0.0032, 0.0858], ["Ga", 0.7518, 0.2518, 0.0873], ["Al", 0.4946, 0.5034, 0.0857], ["Ga", 0.7468, 0.7531, 0.0868], ["As", 0.1258, 0.383, 0.0469], ["As", 0.3839, 0.1441, 0.0414], ["As", 0.1227, 0.8755, 0.0424], ["As", 0.3698, 0.6281, 0.0389], ["As", 0.6279, 0.3797, 0.0456], ["As", 0.8783, 0.1372, 0.0398], ["As", 0.6164, 0.8721, 0.0416], ["As", 0.8685, 0.6309, 0.0416], ["Al", 0.021, 0.2657, 0.9969], ["Ga", 0.2275, 0.037, 0.0085], ["Al", 0.0112, 0.7339, 0.9972], ["Ga", 0.2233, 0.5169, 0.9969], ["Al", 0.5245, 0.2638, 0.9944], ["Ga", 0.7219, 0.0273, 0.0052], ["Al", 0.5182, 0.7261, 0.9948], ["Ga", 0.7289, 0.5178, 0.9989], ["Ga", 0.7727, 0.8953, 0.5089], ["Ga", 0.9997, 0.7771, 0.5725], ["O", 0.0584, 0.8008, 0.6262], ["Ga", 0.0977, 0.9134, 0.7473], ["O", 0.8896, 0.478, 0.6663], ["O", 0.876, 0.8868, 0.8756], ["Ga", 0.0256, 0.2929, 0.5785], ["Ga", 0.1405, 0.0813, 0.5892], ["O", 0.2622, 0.0076, 0.9499], ["Ga", 0.208, 0.5267, 0.7055], ["O", 0.5985, 0.6054, 0.976], ["O", 0.1823, 0.9908, 0.8432], ["O", 0.2233, 0.8397, 0.773], ["O", 0.2985, 0.6983, 0.7016], ["O", 0.3288, 0.7996, 0.6338], ["O", 0.4661, 0.8951, 0.5668], ["O", 0.4886, 0.5835, 0.8935], ["O", 0.724, 0.5447, 0.5421], ["Ga", 0.7751, 0.5784, 0.7949], ["Ga", 0.589, 0.9922, 0.5817], ["Ga", 0.4593, 0.9356, 0.7576], ["Ga", 0.9784, 0.3933, 0.8198], ["Ga", 0.0147, 0.6476, 0.8541], ["Ga", 0.6954, 0.0363, 0.7841], ["Ga", 0.8283, 0.9757, 0.5888], ["Ga", 0.5677, 0.3757, 0.7303], ["Ga", 0.5753, 0.2864, 0.4984], ["O", 0.7637, 0.6773, 0.7473], ["Ga", 0.1846, 0.8728, 0.5106], ["Ga", 0.6914, 0.7468, 0.6388], ["O", 0.3059, 0.7945, 0.4857], ["O", 0.5349, 0.3127, 0.7784], ["O", 0.5829, 0.7565, 0.6819], ["O", 0.613, 0.1412, 0.9802], ["Ga", 0.719, 0.4761, 0.6714], ["O", 0.1123, 0.7399, 0.5344], ["O", 0.9822, 0.92, 0.7907], ["O", 0.4728, 0.6548, 0.521], ["Ga", 0.8014, 0.2274, 0.7208], ["Ga", 0.7938, 0.2444, 0.5467], ["O", 0.9551, 0.2182, 0.5304], ["O", 0.4796, 0.4503, 0.5757], ["Ga", 0.9688, 0.1135, 0.7866], ["O", 0.4103, 0.9388, 0.8116], ["O", 0.6327, 0.2996, 0.5554], ["O", 0.5715, 0.0442, 0.7515], ["Ga", 0.015, 0.3682, 0.6707], ["Ga", 0.9504, 0.8535, 0.6688], ["O", 0.3049, 0.4551, 0.6667], ["Ga", 0.5697, 0.48, 0.9316], ["Ga", 0.2508, 0.4433, 0.6111], ["O", 0.9976, 0.5148, 0.5043], ["Ga", 0.2627, 0.0313, 0.6831], ["O", 0.0861, 0.6083, 0.9824], ["Ga", 0.4727, 0.2714, 0.5788], ["O", 0.037, 0.1802, 0.6212], ["Ga", 0.6181, 0.2136, 0.6501], ["O", 0.7354, 0.4513, 0.9457], ["O", 0.5823, 0.527, 0.708], ["O", 0.9725, 0.5674, 0.8992], ["O", 0.9177, 0.3345, 0.8702], ["O", 0.6541, 0.0356, 0.8407], ["O", 0.8943, 0.9808, 0.6438], ["O", 0.9408, 0.2352, 0.6908], ["O", 0.6329, 0.4178, 0.876], ["O", 0.4, 0.1686, 0.8455], ["O", 0.953, 0.8241, 0.9619], ["Ga", 0.4916, 0.7433, 0.8956], ["O", 0.7472, 0.2879, 0.4905], ["O", 0.1017, 0.6184, 0.6724], ["Ga", 0.8914, 0.9311, 0.9307], ["Ga", 0.057, 0.4872, 0.9379], ["O", 0.8485, 0.7303, 0.6554], ["Ga", 0.7766, 0.3706, 0.8987], ["O", 0.2545, 0.2407, 0.7916], ["O", 0.1279, 0.1561, 0.9847], ["O", 0.1974, 0.1918, 0.474], ["O", 0.1038, 0.7841, 0.8541], ["O", 0.2666, 0.4386, 0.5056], ["Ga", 0.2633, 0.8413, 0.8345], ["O", 0.076, 0.963, 0.4832], ["O", 0.7634, 0.202, 0.9042], ["O", 0.9532, 0.0872, 0.8414], ["O", 0.4235, 0.2401, 0.5257], ["O", 0.4703, 0.8061, 0.9511], ["Ga", 0.6411, 0.4631, 0.5865], ["O", 0.6823, 0.585, 0.6262], ["O", 0.5336, 0.1332, 0.6088], ["Ga", 0.4048, 0.291, 0.8072], ["O", 0.6107, 0.5811, 0.7993], ["Ga", 0.4658, 0.8284, 0.5106], ["O", 0.3909, 0.9457, 0.7041], ["Ga", 0.4258, 0.7931, 0.6826], ["O", 0.6388, 0.8006, 0.508], ["O", 0.9582, 0.6166, 0.5849], ["O", 0.3189, 0.6825, 0.8203], ["O", 0.0903, 0.0828, 0.7487], ["O", 0.0061, 0.9968, 0.5678], ["O", 0.1193, 0.3847, 0.7143], ["O", 0.8623, 0.0216, 0.4851], ["Ga", 0.1498, 0.2421, 0.7459], ["Ga", 0.0207, 0.9284, 0.8466], ["O", 0.7272, 0.3662, 0.718], ["O", 0.1728, 0.2275, 0.5599], ["O", 0.5031, 0.2762, 0.6878], ["O", 0.8029, 0.1463, 0.5961], ["O", 0.8165, 0.1305, 0.7653], ["O", 0.6526, 0.6157, 0.4527], ["Ga", 0.73, 0.8808, 0.8503], ["O", 0.2587, 0.1883, 0.7002], ["Ga", 0.4014, 0.5082, 0.5297], ["Ga", 0.4914, 0.0332, 0.8486], ["Ga", 0.2553, 0.5315, 0.8166], ["O", 0.683, 0.894, 0.6146], ["O", 0.6276, 0.7842, 0.8725], ["Ga", 0.8721, 0.7961, 0.7707], ["O", 0.3626, 0.843, 0.8832], ["O", 0.9877, 0.066, 0.9226], ["O", 0.5094, 0.0342, 0.9066], ["O", 0.1508, 0.6175, 0.4619], ["Ga", 0.1464, 0.1151, 0.93], ["O", 0.4934, 0.3563, 0.9545], ["O", 0.0239, 0.2715, 0.7854], ["Ga", 0.8868, 0.5173, 0.5471], ["O", 0.4669, 0.9661, 0.4842], ["O", 0.0898, 0.4059, 0.6197], ["Ga", 0.9905, 0.069, 0.5164], ["O", 0.3858, 0.4406, 0.8305], ["O", 0.2652, 0.5465, 0.7583], ["O", 0.097, 0.5124, 0.8275], ["O", 0.6653, 0.3636, 0.6328], ["Ga", 0.6516, 0.102, 0.9261], ["O", 0.8432, 0.4397, 0.7968], ["O", 0.8523, 0.8159, 0.4616], ["O", 0.747, 0.983, 0.9486], ["O", 0.9671, 0.8245, 0.7237], ["O", 0.2298, 0.9638, 0.5545], ["O", 0.877, 0.3767, 0.5742], ["Ga", 0.9561, 0.6088, 0.6422], ["O", 0.2524, 0.5548, 0.5701], ["Ga", 0.3505, 0.2947, 0.6702], ["O", 0.2659, 0.0418, 0.6263], ["Ga", 0.6038, 0.6688, 0.7367], ["Ga", 0.8886, 0.1425, 0.6454], ["O", 0.4725, 0.765, 0.7506], ["O", 0.9769, 0.3506, 0.9557], ["O", 0.7066, 0.015, 0.5441], ["Ga", 0.633, 0.6394, 0.5088], ["O", 0.8553, 0.8342, 0.5567], ["O", 0.7364, 0.1423, 0.6774], ["Ga", 0.1864, 0.7631, 0.6622], ["Ga", 0.2332, 0.1452, 0.8408], ["Ga", 0.9252, 0.1786, 0.8866], ["O", 0.3411, 0.2976, 0.6132], ["O", 0.5888, 0.1664, 0.4558], ["Ga", 0.3912, 0.936, 0.9292], ["Ga", 0.3156, 0.7073, 0.7614], ["O", 0.5141, 0.4385, 0.4851], ["O", 0.1508, 0.9121, 0.6904], ["O", 0.2147, 0.4554, 0.9453], ["Ga", 0.1564, 0.5774, 0.5209], ["O", 0.1562, 0.2064, 0.885], ["Ga", 0.2638, 0.2724, 0.5151], ["Ga", 0.5363, 0.5105, 0.8432], ["O", 0.8928, 0.6849, 0.8152], ["O", 0.747, 0.8822, 0.7928], ["Ga", 0.3296, 0.9171, 0.5951]]}, "definitions": "The barrier for holes is the channel's valence edge less the insulator's, and that for electrons is the insulator's conduction edge less the channel's. By our own rule, the glass's valence edge passes over one filled level for every 20 anions, which in oxides usually puts it 0.2 to 0.7 eV under the highest, and with nitrogen can put it further. Its conduction edge passes over up to as many empty levels that are spread over fewer than ten atoms.", "run_times": ["r²SCAN and HSE06 on the channel's crystal in our DFT code (8 atoms): 41 s on 16 vCPUs (AMD EPYC).", "melt, quench and vibrations of the glass with PET-MAD, 6 runs (125 atoms): 2,142 to 2,286 s each on 4 vCPUs (AMD EPYC).", "r²SCAN relaxation of the glass in our DFT code, 6 runs (125 atoms): 135 to 645 s each on 16 vCPUs (AMD EPYC, Intel Xeon).", "levels of the glass in our DFT code, once with HSE06 and twice with dielectric-dependent PBE0, 6 runs (125 atoms): 434 to 827 s each on 16 vCPUs (AMD EPYC).", "melt and quench of the insulator on the channel with PET-MAD, 10 runs (255 atoms): 615 to 2,002 s each on 16 vCPUs (AMD EPYC, Intel Xeon).", "r²SCAN relaxation of the stack in our DFT code, 10 runs (255 atoms): 209 to 672 s each on 16 vCPUs (AMD EPYC, Intel Xeon)."]}